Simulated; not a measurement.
{"formula": "Sc6MgBi2", "space_group": "P-62m", "property": "relaxed structure and formation energy", "method": {"name": "r²SCAN", "program": "our DFT code", "known_error": "On compounds other than oxides and halides in our tests, it missed measured formation enthalpies by 0.06 eV per atom and volumes by 1.6% on average. Its competing phases and elements may have used any of our builds. Put on one zero, their energies agreed within 0.13 meV per atom in nine of ten, but about one magnetic run in fifty ended in another state."}, "notes": ["A learned potential took the relaxation's first steps, and DFT finished it. No distortion of lower symmetry was looked for, except any that an order of spins or orbitals brings, so the crystal may be unstable against one.", "The values with spin–orbit coupling rest on a further run, with no atom moved. All the others leave it out. In our tests on six compounds, our DFT code and VASP differed by 0.01 eV per atom on average in the coupling's effect on the formation energy.", "The hull is built from a list of measured and predicted phases of these elements, in the same method. Most of those were relaxed by a learned potential and then loosely by DFT, which in a few left the potential's cell as it was.", "In our tests the cohesive energies of 22 transition metals missed by 0.4 eV per atom on average, and a compound carries its elements' errors in proportion.", "Without spin–orbit coupling, which lowers free atoms of Tl, Pb, Bi and Po, the cohesive energy is too high.", "The states at the Fermi level are averaged over about 0.1 eV.", "A label such as Sc1 counts that element's sites, in the structure's order.", "The formation energy is relative to hcp Sc (ferromagnetic in r²SCAN, unlike the real metal; the moments lower that metal by about 40 meV per Sc atom), hcp Mg and rhombohedral Bi.", "Our list of phases has no other structure of this formula, so none was compared."], "structure": {"cell": {"a": 7.98, "c": 4.006}, "sites": [["Sc", "3f", 0.3942, 0, 0], ["Sc", "3g", 0.7356, 0, 0.5], ["Mg", "1a", 0, 0, 0], ["Bi", "2d", "1/3", "2/3", 0.5]], "relaxed_in": "r²SCAN", "before_relaxation": {"source": "a calculated one from the Alexandria database", "space_group": "P-62m", "cell": {"a": 8.039, "c": 3.969}, "sites": [["Sc", "3f", 0.3929, 0, 0], ["Sc", "3g", 0.7343, 0, 0.5], ["Mg", "1a", 0, 0, 0], ["Bi", "2d", "1/3", "2/3", 0.5]]}}, "values": {"formation_energy_eV_per_atom": -0.356, "energy_above_hull_meV_per_atom": 93, "cohesive_energy_eV_per_atom": 3.74, "band_gap_eV": 0.0, "states_at_fermi_level_per_eV_per_atom": 0.82, "unenhanced_sommerfeld_coefficient_mJ_per_K2_per_mol_of_atoms": 1.93, "density_g_per_cm3": 5.35, "volume_Å3_per_atom": 24.55, "magnetic_order": "none", "formation_energy_with_spin_orbit_eV_per_atom": -0.336, "band_gap_with_spin_orbit_eV": 0.0, "states_at_fermi_level_with_spin_orbit_per_eV_per_atom": 0.83, "dimensions_of_bonding": 3, "is_polar": false, "nearest_neighbours_Å": {"Sc–Mg": 2.91, "Sc–Bi": 2.97}, "neighbours": {"Sc1": "1 Mg at 3.15 Å, 4 Bi at 3.17 Å and 6 Sc (2 at 3.38 and 4 at 3.42 Å)", "Sc2": "2 Mg at 2.91 Å, 2 Bi at 2.97 Å and 8 Sc (2 at 3.38, 4 at 3.42 and 2 at 3.65 Å)", "Mg": "9 Sc (6 at 2.91 and 3 at 3.15 Å) [tricapped trigonal prism]", "Bi": "9 Sc (3 at 2.97 and 6 at 3.17 Å)"}, "lowest_mixture_of_other_formulas": [{"formula": "Sc2Bi", "space_group": "P4/nmm", "share_of_atoms": 0.667, "formation_energy_eV_per_atom": -0.66, "structure_is_by_analogy": true}, {"formula": "Sc4Mg3", "space_group": "I4/mmm", "share_of_atoms": 0.259, "formation_energy_eV_per_atom": -0.036, "structure_is_from": "Alexandria"}, {"formula": "Sc", "share_of_atoms": 0.074}], "energy_above_that_mixture_meV_per_atom": 93}, "notes_on_the_results": {"notes": ["No lower state came from starting with parallel or opposed spins."]}, "run_times": {"relaxation_and_ground_state": ["The learned potential PET-MAD, first guess at the structure, which DFT may not use (9 atoms): 20 s on 4 vCPUs (AMD EPYC).", "Our DFT code, r²SCAN single point, 11 runs (9 atoms): from 12 s (225 k-points, light settings) to 97 s (225 k-points, spin-polarised, light settings) on 4 vCPUs (Intel Xeon), summing to 6.5 min.", "Our DFT code, r²SCAN single point, 2 runs (18 atoms, spin-polarised, light settings): 18 s (5×5×5 k-mesh) and 21 s (162 k-points) on 16 vCPUs.", "Our DFT code, r²SCAN relaxation (9 atoms, 225 k-points, 6 steps): 40 s on 4 vCPUs (Intel Xeon).", "Our DFT code, r²SCAN single point with band energies (9 atoms, 250 k-points, bands at 120 k-points): 7 s on 16 vCPUs (AMD EPYC).", "Our DFT code, r²SCAN single point with density of states (9 atoms, 112 k-points, 896-point k-mesh for the density of states): 30 s on 4 vCPUs (Intel Xeon).", "Our DFT code, r²SCAN+SOC single point with density of states (9 atoms, 112 k-points, 896-point k-mesh for the density of states): 34 s on 16 vCPUs (Intel Xeon).", "Together these used 53 vCPU-minutes."]}}